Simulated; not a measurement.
{"formula": "La2Rh2Ir5", "space_group": "R-3m", "property": "electric field gradients and quadrupole couplings", "method": {"name": "r²SCAN", "program": "dft", "known_error": "These runs use's own PAW data, which differ from the ground state's."}, "notes": ["The gradients are for atoms at rest. Vzz is the tensor's principal value of largest size. A coupling is the size of eQVzz/h, for the isotope's tabulated quadrupole moment Q (Stone, IAEA, INDC(NDS)-0833, 2021). A site's number counts its element's sites in the structure's order.", "Spin–orbit coupling is left out, which can move the gradients at and beside Ir. In our tests it moved some heavy elements' by next to nothing, and Bi's in Bi₂Se₃ by over half."], "caution": "Some of these results are doubtful; see the notes after them.", "structure": {"cell": {"a": 5.339, "c": 39.585}, "sites": [["La", "6c", 0, 0, 0.3526], ["La", "6c", 0, 0, 0.4497], ["Rh", "6c", 0, 0, 0.1117], ["Rh", "6c", 0, 0, 0.2219], ["Ir", "3a", 0, 0, 0], ["Ir", "9d", 0.5, 0, 0.5], ["Ir", "18h", 0.1662, 0.8338, 0.9421]], "relaxed_in": "r²SCAN", "starting_structure": "a guess, made by putting other elements into another crystal's structure, and relaxing or resizing it with learned potentials"}, "values": {"sites": {"La1": {"Vzz_1e21_V_per_m2": 1.04, "asymmetry": 0.0, "isotope": "139La", "quadrupole_coupling_size_MHz": 5.17, "highest_NQR_line_MHz": 1.11}, "La2": {"Vzz_1e21_V_per_m2": 10.4, "asymmetry": 0.0, "isotope": "139La", "quadrupole_coupling_size_MHz": 51.7, "highest_NQR_line_MHz": 11.1}, "Rh1": {"Vzz_1e21_V_per_m2": -3.04, "asymmetry": 0.0}, "Rh2": {"Vzz_1e21_V_per_m2": -6.23, "asymmetry": 0.0}, "Ir1": {"Vzz_1e21_V_per_m2": -18.9, "asymmetry": 0.0, "Vzz_axis": "along c", "isotope": "191Ir", "quadrupole_coupling_size_MHz": 373, "highest_NQR_line_MHz": 187}, "Ir2": {"Vzz_1e21_V_per_m2": -14.5, "asymmetry": 0.41, "Vzz_axis": "at right angles to c", "isotope": "191Ir", "quadrupole_coupling_size_MHz": 287, "highest_NQR_line_MHz": 147}, "Ir3": {"Vzz_1e21_V_per_m2": -17.4, "asymmetry": 0.13, "Vzz_axis": "at 39° to its shortest bond (to Rh)", "isotope": "191Ir", "quadrupole_coupling_size_MHz": 344, "highest_NQR_line_MHz": 173}}}, "ground_state": {"method": "r²SCAN", "program": "dft", "energy_above_hull_meV_per_atom": 0, "magnetic_order": "none"}, "notes_on_the_results": {"notes": ["By Löwdin's projections in the DFT code, Ir1's d orbitals hold 7.95 electrons, and dxy + dx²−y² − (dxz + dyz)/2 − dz² is +0.28, with z along the axis of Vzz; Ir2's d orbitals hold 7.89 electrons, and dxy + dx²−y² − (dxz + dyz)/2 − dz² is +0.22, with z along the axis of Vzz; Ir3's d orbitals hold 7.91 electrons, and dxy + dx²−y² − (dxz + dyz)/2 − dz² is +0.24, with z along the axis of Vzz. These counts move charge from anions to cations, so they compare only between sites with like neighbours, and to about 0.03 electron. A positive imbalance makes Vzz more positive, but uneven p orbitals, which aren't counted, often outweigh it.", "The gradient at Ir1, Ir2 and Ir3 is less sure than the known error says.", "At La1, La2, Rh1 and Rh2, a coarser mesh of k-points may change the gradient by up to a quarter, or by 0.04 × 10²¹ V/m² where it is small."]}, "run_times": {"this_property": ["r²SCAN single point with electric field gradients (18 atoms, 722 k-points): 3.2 min on 4 vCPUs (Intel Xeon).", "r²SCAN single point with electric field gradients on a coarser k-mesh as a check (18 atoms, 392 k-points): 74 s on 4 vCPUs (Intel Xeon).", "r²SCAN single point (18 atoms, 392 k-points): 42 s on 16 vCPUs (Intel Xeon).", "Together these used 29 vCPU-minutes."]}}